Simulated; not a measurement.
{"formula": "TiFeNi6", "space_group": "P4/mmm", "property": "electric field gradients and quadrupole couplings", "method": {"name": "r²SCAN", "program": "our DFT code", "known_error": "In our tests on 74 crystals, none a known magnet or with a U, 83 quadrupole couplings lay typically 10% from the measured ones, but small ones can be far off, and in four salts with nearly degenerate d orbitals Fe's Mössbauer splittings were mostly 1.6 to 3 times too large."}, "notes": ["The gradients are for atoms at rest. Vzz is the tensor's principal value of largest size. A coupling is the size of eQVzz/h, for the isotope's tabulated quadrupole moment Q (Stone, IAEA, INDC(NDS)-0833, 2021). A site's number counts its element's sites in the structure's order.", "The gradients are those of the magnetic state, whose order, uneven filling of the orbitals or slight distortion can give a site a gradient or an asymmetry that the structure's symmetry forbids. Where it makes a site's atoms differ, the largest is given. An NQR line leaves out the hyperfine field of that order, which would split it.", "The remaining notes are on the crystal's structure and ground state.", "r²SCAN puts the magnetic metals Cr, Fe and Co too low in energy beside many of their compounds, so one that has been made can seem unstable, most of all where that element is among its competing phases.", "r²SCAN can give a metal moments that are too large, or that the real one lacks, and can choose the wrong order."], "caution": "Some of these results are doubtful; see the notes after them.", "values": {"sites": {"Ti": {"Vzz_1e21_V_per_m2": -1.11, "asymmetry": 0.0, "Vzz_axis": "along c", "isotope": "49Ti", "quadrupole_coupling_size_MHz": 6.61, "highest_NQR_line_MHz": 1.42}, "Fe": {"Vzz_1e21_V_per_m2": 0.95, "asymmetry": 0.0}, "Ni1": {"Vzz_1e21_V_per_m2": 2.88, "asymmetry": 0.11, "isotope": "61Ni", "quadrupole_coupling_size_MHz": 11.3, "highest_NQR_line_MHz": 5.66}, "Ni2": {"Vzz_1e21_V_per_m2": -1.52, "asymmetry": 0.03, "isotope": "61Ni", "quadrupole_coupling_size_MHz": 5.94, "highest_NQR_line_MHz": 2.97}}}, "structure": {"cell": {"a": 5.018, "c": 3.536}, "sites": [["Ti", "1a", 0, 0, 0], ["Fe", "1c", 0.5, 0.5, 0], ["Ni", "2f", 0, 0.5, 0], ["Ni", "4k", 0.2528, 0.2528, 0.5]], "relaxed_in": "r²SCAN", "starting_structure": "a calculated one from the Alexandria database"}, "ground_state": {"method": "r²SCAN", "program": "our DFT code", "energy_above_hull_meV_per_atom": 36, "magnetic_order": "ferromagnetic"}, "notes_on_the_results": {"notes": ["The gradient at Ni1 and Ni2 is less sure than the known error says. In our repeats of gradients over 0.3 × 10²¹ V/m² that passed our other checks, our DFT code's and VASP's sizes differed by over a quarter at 17 of 48 sites of Ni and 12 of 44 of Ir, against 4% of all others.", "At Fe, Ni1 and Ni2, a coarser mesh of k-points may change the gradient by up to a quarter, or by 0.04 × 10²¹ V/m² where it is small."]}, "run_times": {"this_property": ["Our DFT code, r²SCAN single point with electric field gradients, 2 runs (8 atoms, spin-polarised): 31 s (2,106 k-points) and 79 s (4,096 k-points) on 16 vCPUs (AMD EPYC)."]}}